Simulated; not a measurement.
{"formula": "Rb2WO4", "space_group": "C2/m", "property": "elastic stiffness", "method": {"name": "r²SCAN, from the stresses under strains of about 1% with the atoms relaxed, at 0 K", "program": "dft", "known_error": "In our tests of r²SCAN on semiconductors and insulators without moments, the bulk modulus was typically 6% from the measured one (167 crystals), and the shear modulus 4%, mostly too high (57)."}, "notes": ["The constants are the independent ones, in Voigt's notation, with x along a and y in the plane of a and b.", "The first three moduli are a polycrystal's, as Hill's means of Reuss's and Voigt's bounds, and they give the sound speeds and the Debye temperature. The hydrostatic bulk modulus is a single crystal's, in the limit of zero pressure. The minimum conductivity is Cahill's estimate of what vibrations alone would carry in the same solid fully disordered, at high temperature, and isn't the crystal's.", "An elastically stable crystal can still have unstable vibrations.", "The values leave out spin–orbit coupling.", "The remaining notes are on the crystal's structure and ground state.", "In a wide-gap oxide of Ti, V, Nb, Ta, Mo or W, the gap in r²SCAN is typically 0 to 15% below the measured edge of absorption, by our tests."], "values": {"bulk_modulus_GPa": 29.0, "shear_modulus_GPa": 10.2, "young_modulus_GPa": 27.4, "poisson_ratio": 0.34, "elastically_stable": true, "elastic_constants_GPa": {"C11": 53.9, "C12": 20.7, "C13": 17.9, "C22": 44.4, "C23": 12.9, "C33": 64.5, "C44": 6.2, "C55": 5.9, "C66": 8.9, "C15": 0.9, "C25": 2.0, "C35": 2.4, "C46": 1.1}, "density_g_per_cm3": 4.86, "hydrostatic_bulk_modulus_GPa": 28.4, "bulk_modulus_bounds_GPa": [28.4, 29.5], "shear_modulus_bounds_GPa": [8.8, 11.6], "universal_anisotropy_index": 1.7, "bulk_over_shear_modulus": 2.84, "young_moduli_along_x_y_z_GPa": [41.9, 35.5, 57.0], "linear_compressibilities_along_x_y_z_per_TPa": [9.32, 15.7, 10.2], "longitudinal_sound_speed_km_per_s": 2.96, "transverse_sound_speed_km_per_s": 1.45, "mean_sound_speed_km_per_s": 1.63, "debye_temperature_K": 177, "minimum_lattice_thermal_conductivity_W_per_m_K": 0.44}, "structure": {"cell": {"a": 12.874, "b": 6.27, "c": 7.874, "beta": 115.82}, "sites": [["Rb", "4i", 0.0104, 0, 0.2368], ["Rb", "4i", 0.3444, 0, 0.2553], ["W", "4i", 0.3257, 0, 0.7774], ["O", "4i", 0.1746, 0, 0.6258], ["O", "4i", 0.4097, 0, 0.6472], ["O", "8j", 0.1421, 0.2681, 0.0782]], "relaxed_in": "r²SCAN", "starting_structure": "a measured one from the Crystallography Open Database"}, "ground_state": {"method": "r²SCAN", "program": "dft", "energy_above_hull_meV_per_atom": 0, "magnetic_order": "none"}, "run_times": {"this_property": ["r²SCAN relaxation in a fixed cell for the elastic constants, 9 runs (14 atoms, 72 k-points): from 10 s (3 steps) to 16 s (5 steps) on 16 vCPUs (AMD EPYC), summing to 2.2 min."]}}